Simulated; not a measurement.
{"formula": "SrAuZn", "space_group": "Pnma", "property": "Bader charges", "method": {"name": "r²SCAN, with Bader's analysis of the density", "program": "our DFT code", "known_error": "In our tests on over 100 crystals, our DFT code's and VASP's mean charges of an element differed by 0.01 e in the median, and by about 0.3 e at most, in perchlorates, where our DFT code's match a calculation with all the electrons."}, "notes": ["A Bader charge is not an oxidation state: in a salt it's usually smaller, and in an alloy it also counts how the atoms share the space.", "Our own script averages the atoms' charges, and gives any maximum of the density on a bond between two like atoms of a non-metal or metalloid to those atoms.", "Electrons between the atoms, as in an electride, count as an atom's unless the density has a maximum there.", "The values leave out spin–orbit coupling."], "values": {"mean_charges_e": {"Sr": 1.37, "Au": -1.32, "Zn": -0.05}, "mean_basin_volumes_Å3": {"Sr": 19.3, "Au": 31.9, "Zn": 19.8}}, "structure": {"cell": {"a": 7.72, "b": 4.633, "c": 7.941}, "sites": [["Sr", "4c", 0.0043, 0.25, 0.2025], ["Au", "4c", 0.2985, 0.25, 0.9102], ["Zn", "4c", 0.181, 0.25, 0.581]], "relaxed_in": "r²SCAN", "starting_structure": "a calculated one from the Alexandria database"}, "ground_state": {"method": "r²SCAN", "program": "our DFT code", "energy_above_hull_meV_per_atom": 11, "magnetic_order": "none"}, "notes_on_the_results": {"notes": ["The remaining notes are on the crystal's structure and ground state.", "The crystal lies 11 meV per atom above another structure of this formula, one from Alexandria in space group P-6m2."]}, "run_times": {"this_property": ["Our DFT code, r²SCAN single point with Bader charges (12 atoms, 320 k-points): 15 s on 16 vCPUs (AMD EPYC)."]}}